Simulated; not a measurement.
{"formula": "SrCaPt2", "space_group": "P-6m2", "property": "electric field gradients and quadrupole couplings", "method": {"name": "r²SCAN", "program": "dft", "known_error": "These runs use's own PAW data, which differ from the ground state's."}, "notes": ["The gradients are for atoms at rest. Vzz is the tensor's principal value of largest size. A coupling is the size of eQVzz/h, for the isotope's tabulated quadrupole moment Q (Stone, IAEA, INDC(NDS)-0833, 2021).", "Spin–orbit coupling is left out, which can move the gradients at and beside Pt. In our tests it moved some heavy elements' by next to nothing, and Bi's in Bi₂Se₃ by over half.", "We haven't compared a gradient at Pt with measurement, so the known error doesn't cover it."], "caution": "Some of these results are doubtful; see the notes after them.", "structure": {"cell": {"a": 4.698, "c": 5.411}, "sites": [["Sr", "1a", 0, 0, 0], ["Ca", "1d", "1/3", "2/3", 0.5], ["Pt", "2i", "2/3", "1/3", 0.2536]], "relaxed_in": "r²SCAN", "starting_structure": "a calculated one from the Open Quantum Materials Database"}, "values": {"sites": {"Sr": {"Vzz_1e21_V_per_m2": 6.35, "asymmetry": 0.0, "isotope": "87Sr", "quadrupole_coupling_size_MHz": 46.8, "highest_NQR_line_MHz": 7.8}, "Ca": {"Vzz_1e21_V_per_m2": 2.71, "asymmetry": 0.0, "isotope": "43Ca", "quadrupole_coupling_size_MHz": 2.67, "highest_NQR_line_MHz": 0.572}, "Pt": {"Vzz_1e21_V_per_m2": -37.9, "asymmetry": 0.0, "Vzz_axis": "along c (towards a neighbouring Pt)"}}}, "ground_state": {"method": "r²SCAN", "program": "dft", "energy_above_hull_meV_per_atom": 24, "magnetic_order": "none"}, "notes_on_the_results": {"notes": ["By Löwdin's projections in the DFT code, Pt's d orbitals hold 9.19 electrons, and dxy + dx²−y² − (dxz + dyz)/2 − dz² is +0.13, with z along the axis of Vzz. These counts move charge from anions to cations, so they compare only between sites with like neighbours, and to about 0.03 electron. A positive imbalance makes Vzz more positive, but uneven p orbitals, which aren't counted, often outweigh it.", "The gradient at Pt is what is left of large parts that cancel.", "At Sr and Ca, a coarser mesh of k-points may change the gradient by up to a quarter, or by 0.04 × 10²¹ V/m² where it is small."]}, "run_times": {"this_property": ["r²SCAN single point with electric field gradients (4 atoms, 12,096 k-points): 64 s on 4 vCPUs (Intel Xeon).", "r²SCAN single point with electric field gradients on a coarser k-mesh as a check (4 atoms, 4,500 k-points): 75 s on 4 vCPUs (Intel Xeon).", "r²SCAN single point (4 atoms, 2,548 k-points): 25 s on 4 vCPUs (AMD EPYC).", "Together these used 11 vCPU-minutes."]}}